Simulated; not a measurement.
{"formula": "ZnCoSnO4", "space_group": "Imma", "property": "refractive index and optical absorption", "method": {"name": "r²SCAN+U by independent particles, moved to HSE06's gap, without excitons, local fields, phonons or spin–orbit coupling", "program": "dft", "known_error": "We have no test on magnets, and in our tests on 54 other crystals with direct gaps over 1.2 eV, it missed the refractive index measured below the gap by 3% on average."}, "notes": ["In a magnet one shift for all transitions is crude, and those within an ion's own shell, which colour many such crystals, are missing.", "The onsets share the error of HSE06's gap. In our tests on 44 magnetic insulators of 3d metals, HSE06 missed the measured gap, mostly an edge of absorption, by 0.7 eV on average, and was usually too wide.", "The remaining notes are on the crystal's structure and ground state.", "In our tests on oxides, the gap in r²SCAN with a U missed measured ones by 0.5 eV on average, and was about as often too wide as too narrow.", "r²SCAN+U can choose the wrong magnetic order, or give one to a crystal that really has none."], "structure": {"cell": {"a": 5.982, "b": 6.237, "c": 8.691}, "sites": [["Zn", "4e", 0, 0.25, 0.6405], ["Co", "4c", 0.25, 0.25, 0.25], ["Sn", "4a", 0, 0, 0], ["O", "8h", 0, 0.016, 0.2344], ["O", "8i", 0.2333, 0.25, 0.0015]], "relaxed_in": "r²SCAN+U (U = 2.3 eV on Co)", "starting_structure": "a calculated one from the Alexandria database"}, "values": {"refractive_index_at_long_wavelengths": 1.97, "electronic_permittivity": 3.87, "refractive_index_at_589_nm": 2.02, "refractive_index_at_589_nm_by_polarisation": {"along a": 1.99, "along b": 2.04, "along c": 2.02}, "birefringence_at_long_wavelengths": 0.043, "birefringence_at_589_nm": 0.046, "abbe_number": null, "onset_of_direct_absorption_at_1_per_μm_eV": 3.61, "onset_above_band_gap_eV": 1.3, "onset_of_direct_absorption_at_10_per_μm_eV": 4.36, "direct_absorption_at_589_nm_per_μm": 0, "efficiency_of_an_ideal_solar_cell_0.5_μm_thick_by_direct_absorption_percent": 2.2}, "ground_state": {"method": "r²SCAN+U", "program": "dft", "energy_above_hull_meV_per_atom": 0, "magnetic_order": "antiferromagnetic"}, "notes_on_the_results": {"notes": ["Every transition is moved up by 0.95 eV, which makes the least direct gap 2.31 eV, as in HSE06. That is also its band gap.", "The transition across r²SCAN+U's least direct gap is forbidden or nearly so: its Kane energy 2|p|²/m is under 0.01 eV. The first transition at that point whose mean Kane energy is 1 eV or more lies 1.43 eV higher.", "Direct absorption that is under 1 per μm, but can still matter in a thick piece, begins at the least direct gap of 2.31 eV.", "Some polarisation reaches 1 per μm at 3.52 eV, and at 3.68 eV all of them do, a spread of 0.16 eV. By axis, it is first reached at 3.65 eV along a, 3.68 eV along b and 3.52 eV along c.", "Up to 9 eV, the mean ε₂, smoothed, has peaks of 3.3 at 7.4 eV and 3.5 at 8.6 eV.", "The mean index rises by 0.0410 from 656 to 486 nm, for an Abbe number of 24.8, which doesn't count, since the crystal absorbs at or near those wavelengths.", "Sunlight (AM1.5G) offers 8.8 mA/cm² above the band gap of 2.31 eV, of which a film 500 nm thick on a mirror, with no reflection at its front, absorbs 1.2. With only the radiative loss of a perfect absorber with that gap, a film's efficiency would be 2.2%."]}, "run_times": {"this_property": ["HSE06 single point with band energies (28 atoms, 24 k-points, bands at 4 k-points, spin-polarised): 65 s on 16 vCPUs (AMD EPYC).", "r²SCAN+U single point with independent-particle optics, 2 runs (28 atoms, 144 k-points, spin-polarised): 85 s (1 k-point for the optics, 55 empty bands) and 24 min (95 empty bands) on 16 vCPUs (AMD EPYC).", "Together these used 7.2 vCPU-hours."]}}